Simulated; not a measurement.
{"guest": "Sb", "face": "RhAl(110)", "about": "Sb in place of Rh, from the face inwards. That bears on whether it gathers at the face of a growing film of RhAl, or is buried in it. The face was cut from the crystal with a = 2.99 Å, with Al and Rh outermost.", "method": "Plane-wave PAW DFT in VASP 6.6.1, with its usual datasets at 450 eV. rev-vdW-DF2 made the structures, from the proposals of the learned potential PET-MAD. RPBE, BEEF-vdW and r²SCAN+rVV10 are single points on those, with all lengths scaled to each one's own lattice. The face is an ideal one, in a small cell with no other defect, and energies are electronic unless they say otherwise. The slab is Al36Rh36, 10.7 Å thick with its lowest 24 atoms held, in a cell of 0.76 nm² by 24.1 Å. Its k-mesh is 3×3 for structures and 4×4 shifted for energies, which are extrapolated from a Gaussian smearing of 0.2 eV, and have a dipole correction. The slab's runs have no spin, and each state was tested for a magnet from one start in rev-vdW-DF2. Against rev-vdW-DF2's, lengths are +1.1% in RPBE, +0.7% in BEEF-vdW, -0.5% in r²SCAN+rVV10. The guest is counted from SbH3 less 3/2 H2, in the gas, and the atom that it replaces from solid Rh, which needn't be in equilibrium with this compound.", "search": "One Rh atom was replaced in each of 3 of its planes. At each site, PET-MAD relaxed 32 starts up to 1.5 Å off the site, and DFT the lowest one or two that stayed within 2.4 Å of it and left the other atoms on theirs. Any structure in which whole planes of the film had slid was set aside, even if lower, since these values are for the unfaulted film. The guest may be lower between the atoms, on top of the face, or where a neighbour has filled the site, none of which is sought here, and nor is any barrier.", "known_errors": ["Our check against measurements, mostly quoted ones, had only lone atoms in pure metals, with no halogen and only two on a lattice site. It added the interstitials' zero-point energies. For the deepest H's energy against the enthalpy of solution in the bulk, in 14 cases (H), rev-vdW-DF2 was off by a mean 0.11 eV (24% of their mean size), and by 21% in the changes between them, which met our mark. The first figure is 42% in RPBE, 52% in BEEF-vdW and 23% in r²SCAN+rVV10. For the face's state against the deepest, beside the enthalpy of segregation, in 15 cases (C, S, Si and H), rev-vdW-DF2 was off by a mean 0.29 eV (23% of their mean size), and by 56% in the changes between them, which missed our mark. The first figure is 25% in RPBE, 25% in BEEF-vdW and 30% in r²SCAN+rVV10. Those on a lattice site were off by 0.70 eV (50%) and 0.75 eV (79%), against measurements that we had marked beforehand as weak.", "In random samples, the differences between a case's states and tops moved by a mean 0.01 eV (1% of their mean size) and at most 0.10 eV, in 174 cases, with two more k-points each way in rev-vdW-DF2. Lone atoms' formation energies then moved by a mean 0.01 eV (1% of their mean size) and at most 0.14 eV, in 171 cases. The Bader charges' grid wasn't tested.", "Our DFT code, a second code with its own datasets, differed on the energies between states and tops by a mean 0.02 eV (1% of their mean size) and at most 0.14 eV, in 122 cases, and in r²SCAN+rVV10 by a mean 0.02 eV (1% of their mean size) and at most 0.15 eV, in 122 cases. It didn't repeat the formation energies.", "On lattice sites, a larger slab moved those differences in rev-vdW-DF2 by a mean 0.11 eV (13% of their mean size) and at most 0.53 eV, in 18 cases, and the formation energies by a mean 0.09 eV (5% of their mean size) and at most 0.59 eV, in 20 cases.", "Between the atoms, a larger slab moved those differences in rev-vdW-DF2 by a mean 0.08 eV (4% of their mean size) and at most 0.37 eV, in 9 cases, and the formation energies by a mean 0.05 eV (4% of their mean size) and at most 0.20 eV, in 9 cases.", "With three times the starts, on the same potential, 1 of 119 states and 1 of 15 tops were new or over 0.05 eV lower."], "sites": [{"site_under_the_outermost_atoms_Å": 0.2, "the_guest_lies": "beside or over the vacancy, rather than in it", "formation_energy_eV": {"rev-vdW-DF2": -0.35, "RPBE": 0.15, "BEEF-vdW": -0.12, "r²SCAN+rVV10": -0.2, "range": "0.50 eV, 244% of their mean size", "signs": "differ"}, "energy_over_that_at_4.3_Å_eV": {"rev-vdW-DF2": -3.89, "RPBE": -3.74, "BEEF-vdW": -3.76, "r²SCAN+rVV10": -4.24, "range": "0.50 eV, 13% of their mean size", "signs": "agree"}, "in_rev-vdW-DF2": {"move_off_the_site_Å": 1.57, "height_over_the_clean_face's_outermost_atoms_Å": 1.38, "nearest_neighbours_Å": {"Al": [2.97, 2.97, 2.97, 2.98], "Rh": [3.21, 3.22]}, "bader_charge_e": -0.51, "largest_move_of_a_film_atom_Å": 0.16, "it_and_its_neighbours_Å": "Sb 0.00 0.00 1.38; Al -1.55 -2.10 -0.03; Al 1.55 2.11 -0.03; Al 2.53 -0.65 -0.03; Al -2.53 0.66 -0.03; Rh 0.95 -2.67 -0.12; Rh -0.95 2.68 -0.12"}}, {"site_under_the_outermost_atoms_Å": 2.3, "the_guest_lies": "in the site", "formation_energy_eV": {"rev-vdW-DF2": 2.32, "RPBE": 2.83, "BEEF-vdW": 2.57, "r²SCAN+rVV10": 2.79, "range": "0.51 eV, 19% of their mean size", "signs": "agree"}, "energy_over_that_at_4.3_Å_eV": {"rev-vdW-DF2": -1.22, "RPBE": -1.06, "BEEF-vdW": -1.07, "r²SCAN+rVV10": -1.25, "range": "0.19 eV, 17% of their mean size", "signs": "agree"}, "in_rev-vdW-DF2": {"move_off_the_site_Å": 0.4, "height_over_the_clean_face's_outermost_atoms_Å": -1.85, "nearest_neighbours_Å": {"Rh": [2.69, 2.69, 2.95, 2.96, 3.24, 3.24], "Al": [2.74, 2.74, 2.76, 2.76, 2.91, 2.91, 2.93, 2.93]}, "bader_charge_e": -0.37, "largest_move_of_a_film_atom_Å": 0.57, "it_and_its_neighbours_Å": "Sb 0.00 0.00 -1.85; Rh 1.95 0.69 -0.13; Rh -1.95 -0.69 -0.13; Al -1.56 -2.23 -2.15; Al 1.56 2.23 -2.15; Al 2.64 -0.74 -2.15; Al -2.64 0.74 -2.15; Al 0.55 -1.56 0.55; Al -0.55 1.56 0.55; Al 0.51 -1.43 -4.36; Al -0.51 1.43 -4.36; Rh 0.98 -2.76 -2.24; Rh -0.98 2.76 -2.24; Rh 1.98 0.70 -4.31; Rh -1.98 -0.70 -4.31"}}, {"site_under_the_outermost_atoms_Å": 4.3, "the_guest_lies": "in the site", "formation_energy_eV": {"rev-vdW-DF2": 3.54, "RPBE": 3.89, "BEEF-vdW": 3.64, "r²SCAN+rVV10": 4.04, "range": "0.50 eV, 13% of their mean size", "signs": "agree"}, "in_rev-vdW-DF2": {"move_off_the_site_Å": 0.19, "height_over_the_clean_face's_outermost_atoms_Å": -4.15, "nearest_neighbours_Å": {"Al": [2.73, 2.73, 2.76, 2.76, 2.78, 2.78, 2.83, 2.83], "Rh": [2.82, 2.82, 2.94, 2.94, 3.1, 3.1]}, "bader_charge_e": -0.63, "largest_move_of_a_film_atom_Å": 0.32, "it_and_its_neighbours_Å": "Sb 0.00 0.00 -4.15; Al 1.56 2.24 -4.28; Al -1.56 -2.24 -4.28; Al 2.65 -0.74 -4.28; Al -2.65 0.74 -4.28; Al -0.54 1.52 -1.88; Al 0.54 -1.52 -1.89; Rh 1.95 0.69 -2.23; Rh -1.95 -0.69 -2.23; Al -0.52 1.45 -6.52; Al 0.52 -1.46 -6.52; Rh -0.98 2.77 -4.27; Rh 0.98 -2.77 -4.27; Rh 1.99 0.71 -6.41; Rh -2.00 -0.71 -6.41"}}], "doubts": ["Some of these results are doubtful; see the notes after them."], "notes_on_the_results": {"doubts": ["The state at 2.3 Å isn't the lowest that was found. A structure with one of the film's atoms moved by over 1.5 Å lies 2.09 eV lower, in rev-vdW-DF2 on the structures' mesh, and such structures weren't sought for themselves."]}, "run_times": ["rev-vdW-DF2 single points on a crystal at several volumes in VASP, 2 runs (1 to 2 atoms): 361 to 419 s each on 16 vCPUs (AMD EPYC).", "RPBE single points on a crystal at several volumes in VASP, 2 runs (1 to 2 atoms): 27 to 28 s each on 16 vCPUs (AMD EPYC, Intel Xeon).", "BEEF-vdW single points on a crystal at several volumes in VASP, 2 runs (1 to 2 atoms): 242 to 402 s each on 16 vCPUs (AMD EPYC, Intel Xeon).", "r²SCAN+rVV10 single points on a crystal at several volumes in VASP, 2 runs (1 to 2 atoms): 82 to 111 s each on 16 vCPUs (AMD EPYC).", "a search with the learned potential PET-MAD, 4 runs (72 atoms): 47 to 87 s each on 16 vCPUs (AMD EPYC).", "rev-vdW-DF2 relaxation of a slab in VASP, with the learned potential PET-MAD choosing the steps, 6 runs (72 atoms): 607 to 1,335 s each on 16 vCPUs (AMD EPYC).", "rev-vdW-DF2 single point on a slab in VASP, with Bader's charges by critic2, 4 runs (72 atoms): 408 to 991 s each on 16 vCPUs (AMD EPYC, Intel Xeon).", "RPBE, BEEF-vdW and r²SCAN+rVV10 single points on a slab in VASP, 4 runs (72 atoms): 2,903 to 4,198 s each on 16 vCPUs (AMD EPYC, Intel Xeon).", "rev-vdW-DF2 test for spin in VASP, 4 runs (72 atoms): 1,986 to 9,857 s each on 16 vCPUs (AMD EPYC, Intel Xeon).", "rev-vdW-DF2 relaxation of a molecule, and its single points in four functionals, in VASP, 2 runs (2 to 4 atoms): 132 to 213 s each on 16 vCPUs (AMD EPYC)."]}